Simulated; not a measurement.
{"formula": "Mg3PtO2(BO3)2", "space_group": "C2/m", "property": "lattice thermal conductivity", "of": {"temperature_K": 300}, "method": {"name": "the phonons' Boltzmann equation with three-phonon, four-phonon and isotope scattering, and wave-like tunnelling between branches, on forces from r²SCAN", "program": "The DFT code, phono3py 4.13 and FourPhonon 1.3, with our own scripts for the force constants", "known_error": "In our test of r²SCAN near 300 K on 44 crystals that are bonded in three dimensions, it lay typically 13% above single crystals' measured values and 50% above polycrystals', and one in ten was off by a factor of 2."}, "notes": ["The conductivity is a mean over directions, for the perfect lattice as it is at 0 K, whether or not that survives to this temperature.", "The force constants were fitted to the forces in 100 randomly displaced supercells, with Born charges found by perturbation theory with r²SCAN.", "The strongest bonds set the cubic forces' share, which says little of a loosely held atom.", "The carriers' medians are weighted by the heat that each mode carries, and that of the free path needn't be the product of the other two. These medians follow whichever modes still carry the heat, so more scattering can raise them.", "The carriers' speed along a direction is only its part that way, and the figures that name no direction are of the mean.", "Branches are counted from the lowest at each wavevector.", "The phonons' mesh has 546 wavevectors, and a listed mode's share of the heat is that of all its equivalent wavevectors together. The modes nearest Γ also stand for the longer waves that the mesh misses, so their shares, and those of the lowest frequencies, depend on the mesh.", "Tunnelling between branches is in the conductivity, and is left out of the shares of the heat and of the medians.", "The grains' walls are taken to scatter every phonon. The values by axis within one grain include tunnelling.", "The crystal is taken as perfectly ordered, and any mixing of its elements on one kind of site, as in a solid solution, would usually lower the conductivity, and greatly if their masses differ widely.", "An element's sites are numbered in the order in which the structure lists them.", "Wavevectors q are in the reciprocal axes of the conventional cell.", "The values leave out spin–orbit coupling.", "The remaining notes are on the crystal's structure and ground state.", "In our tests on compounds of Rh, Ir, Pd, Pt or Au with oxygen or a halogen, the gap in r²SCAN was typically 30 to 50% narrower than HSE06's, which may itself be too wide."], "values": {"conductivity_W_per_m_K": 24, "conductivity_by_axis_W_per_m_K": {"a": 11, "b": 40, "c": 21}, "isotopically_pure_conductivity_W_per_m_K": 24, "conductivity_in_100_nm_grains_W_per_m_K": 14, "conductivity_by_axis_within_one_100_nm_grain_W_per_m_K": {"a": 4.6, "b": 26, "c": 12}, "frequency_below_which_heat_is_carried_in_100_nm_grains_cm-1": {"50%": 146, "90%": 289}, "percent_of_heat_by_the_lowest_three_branches_in_100_nm_grains": 56, "lattice_thermal_diffusivity_mm2_per_s": 8.7, "isochoric_heat_capacity_MJ_per_m3_K": 2.73, "heat_carriers": {"median_free_path_nm": 58, "median_speed_km_per_s": 3.7, "median_lifetime_ps": 16, "percent_of_heat_capacity_that_carries_half_the_heat": 2.1}, "heat_carriers_along_the_best_direction": {"median_speed_km_per_s": 3.2, "median_lifetime_ps": 14, "percent_of_heat_capacity_that_carries_half_the_heat": 2.3}, "heat_carriers_along_the_worst_direction": {"median_speed_km_per_s": 2.8, "median_lifetime_ps": 31, "percent_of_heat_capacity_that_carries_half_the_heat": 0.15}, "frequency_below_which_heat_is_carried_cm-1": {"50%": 113, "90%": 245}, "percent_of_heat_by_frequency_cm-1": {"0 to 50": 17, "50 to 100": 28, "100 to 150": 21, "150 to 200": 17, "200 to 250": 9, "250 to 300": 4, "300 to 350": 2, "over 350": 3}, "percent_of_heat_by_branch": {"1": 23, "2": 24, "3": 23, "4": 9, "5": 4, "6": 3, "7 to 42": 15}, "modes_that_carry_the_most_heat": [{"branch": 1, "at": "q = (1/3, 0, 0)", "equivalent_wavevectors": 2, "frequency_cm-1": 20, "speed_km_per_s": 2.9, "lifetime_ps": 420, "percent_of_heat": 2.4}, {"branch": 2, "at": "q = (1/3, 0, 0)", "equivalent_wavevectors": 2, "frequency_cm-1": 29, "speed_km_per_s": 4.4, "lifetime_ps": 180, "percent_of_heat": 2.2}, {"branch": 2, "at": "q = (0, 0, 1/7)", "equivalent_wavevectors": 2, "frequency_cm-1": 42, "speed_km_per_s": 4.6, "lifetime_ps": 89, "percent_of_heat": 1.9}, {"branch": 1, "at": "q = (0, 1/13, 1/7)", "equivalent_wavevectors": 4, "frequency_cm-1": 48, "speed_km_per_s": 3.9, "lifetime_ps": 81, "percent_of_heat": 1.9}, {"branch": 3, "at": "q = (1/3, 1/13, 0)", "equivalent_wavevectors": 4, "frequency_cm-1": 67, "speed_km_per_s": 5.9, "lifetime_ps": 35, "percent_of_heat": 1.8}, {"branch": 3, "at": "q = (0, 1/13, 0)", "equivalent_wavevectors": 2, "frequency_cm-1": 60, "speed_km_per_s": 7.0, "lifetime_ps": 36, "percent_of_heat": 1.6}, {"branch": 2, "at": "q = (0, 1/13, 1/7)", "equivalent_wavevectors": 4, "frequency_cm-1": 55, "speed_km_per_s": 4.3, "lifetime_ps": 52, "percent_of_heat": 1.6}, {"branch": 1, "at": "q = (1/3, 1/13, 0)", "equivalent_wavevectors": 4, "frequency_cm-1": 39, "speed_km_per_s": 4.0, "lifetime_ps": 65, "percent_of_heat": 1.5}], "heat_capacity_weighted_anharmonic_linewidth_percent_of_frequency": 0.82, "cubic_forces_at_classical_thermal_displacements_percent_of_harmonic": 12, "four_phonon_percent_of_heat_carrying_phonons_scattering": 5, "tunnelling_percent_of_conductivity": 1}, "structure": {"cell": {"a": 16.818, "b": 3.118, "c": 5.214, "beta": 90.37}, "sites": [["Mg", "2a", 0, 0, 0], ["Mg", "4i", 0.185, 0, 0.3338], ["Pt", "2d", 0, 0.5, 0.5], ["B", "4i", 0.3503, 0, 0.1572], ["O", "4i", 0.0589, 0, 0.342], ["O", "4i", 0.3088, 0, 0.38], ["O", "4i", 0.3223, 0, 0.9164], ["O", "4i", 0.4363, 0, 0.1704]], "relaxed_in": "r²SCAN", "starting_structure": "a calculated one from the Open Quantum Materials Database"}, "ground_state": {"method": "r²SCAN", "program": "dft", "energy_above_hull_meV_per_atom": 0, "magnetic_order": "none"}, "notes_on_the_results": {"notes": ["The conductivity would be 6% higher without four-phonon scattering, and 1% lower in the relaxation-time approximation.", "Our own correction for the longest sound waves, which phono3py's mesh samples poorly, gives 10% of the conductivity.", "By the fitted force constants, the lowest optical mode at Γ is 95 cm⁻¹, moving the atoms mostly along b, with 42% of its kinetic energy on O (19% on O3 and 17% on O2), 32% on Mg (29% on Mg2) and 22% on Pt; and the lowest mode of the waves that double the cell, at the zone-boundary point q = (1, 0, 0), is 45 cm⁻¹, moving the atoms mostly along b, with 66% of its kinetic energy on Pt, 22% on O (12% on O4) and 10% on Mg. A mode can be low because its atoms are heavy, so these shares needn't show which atom is held most loosely.", "A separate calculation of its harmonic spectrum, by frozen waves, found no imaginary mode at its own wavevectors."]}, "run_times": {"this_property": ["Drawing of randomly displaced supercells: 2 s on 4 vCPUs (AMD EPYC).", "r²SCAN single point, 44 runs: from 7 s (70 atoms, 2×2×2 k-mesh) to 13 s (70 atoms, 12 k-points) on 16 vCPUs, summing to 6.7 min.", "r²SCAN single point, 60 runs: from 7 s (42 atoms, 2×2×2 k-mesh) to 25 s (56 atoms, 2×2×2 k-mesh) on 4 vCPUs (AMD EPYC), summing to 16 min.", "r²SCAN DFPT permittivity and Born charges with their ground state (14 atoms, 135 k-points, further k-points of its own for the field's response): 16 s on 16 vCPUs (AMD EPYC).", "phono3py and FourPhonon, phonon Boltzmann transport with three-phonon scattering and randomly sampled four-phonon processes, after a fit of force constants to given forces (14 atoms, 546 three-phonon q-points): 8.3 min on 16 vCPUs (AMD EPYC).", "Together these used 5.2 vCPU-hours."]}}